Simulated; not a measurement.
{"formula": "ZrCr2", "space_group": "Cmcm", "property": "plasma frequency and Fermi velocity", "method": {"name": "r²SCAN", "program": "The DFT code and BoltzTraP2 26.3.1", "known_error": "In our tests on 28 metals, its plasma frequencies missed the measured ones by 13% in the median and were mostly too high, most of all in the magnets Fe and FeSn, at 1.7 and 2.6 times the measured."}, "notes": ["BoltzTraP2 interpolated the bands from 1281 irreducible k-points. The sums over the Fermi surface are at 300 K, without spin–orbit coupling. The plasma frequency is Drude's, unscreened. All electrons are taken to have one mean free path λ, which isn't calculated. Correlations that make electrons heavier are left out.", "These are the figures of the magnetic order that is given, and can change much with that order.", "The remaining notes are on the crystal's structure and ground state.", "A real form can lie above another if it is made at high pressure or temperature. DFT can also misrank two forms, as r²SCAN puts rutile above anatase, and hcp Co above bcc.", "r²SCAN puts the magnetic metals Cr, Fe and Co too low in energy beside many of their compounds, so one that has been made can seem unstable, most of all where that element is among its competing phases.", "r²SCAN can give a metal moments that are too large, or that the real one lacks, and can choose the wrong order.", "r²SCAN's large moments on Cr made several metals' volumes over 5% too large in our tests."], "caution": "The crystal's structure or ground state is in some doubt; see the notes after the results.", "structure": {"cell": {"a": 5.4, "b": 8.618, "c": 8.578}, "sites": [["Zr", "8f", 0, 0.3322, 0.0627], ["Cr", "4a", 0, 0, 0], ["Cr", "4c", 0, 0.8193, 0.25], ["Cr", "8g", 0.2493, 0.077, 0.25]], "relaxed_in": "r²SCAN", "starting_structure": "a measured one from the Crystallography Open Database"}, "values": {"plasma_frequency_eV": 2.22, "rms_fermi_velocity_1e5_m_per_s": 2.12, "resistivity_times_mean_free_path_1e-16_ohm_m2": 22.5, "lowest_plasma_frequency_eV": 2.1, "highest_plasma_frequency_eV": 2.39, "resistivity_times_mean_free_path_along_best_axis_1e-16_ohm_m2": 19.5, "resistivity_times_mean_free_path_along_worst_axis_1e-16_ohm_m2": 24.8, "spin_polarisation_of_current_percent": -13}, "ground_state": {"method": "r²SCAN", "program": "dft", "energy_above_hull_meV_per_atom": 135, "magnetic_order": "ferrimagnetic"}, "notes_on_the_results": {"notes": ["The plasma frequency is 2.39 eV along a, 2.15 along b and 2.10 along c, with a root mean square of 2.22.", "The resistivity times λ is 19.5 × 10⁻¹⁶ Ω m² along a, 24.0 along c and 24.8 along b, with a harmonic mean of 22.5.", "The mean plasma frequency is 1.46 eV for the majority spin and 1.67 eV for the minority spin, which add in squares. In these sums the two spins have 0.32 and 0.37 states per eV and atom, with root-mean-square velocities of 2.05 and 2.17 × 10⁵ m/s. With one relaxation time, the current's spin polarisation is 13%, in favour of the minority spin.", "The remaining notes are on the crystal's structure and ground state.", "Its volume ends 7% larger than in the measured structure from which it began, which is beyond the usual error.", "The crystal's relaxation began in space group P6_3/mmc with 12 atoms in the primitive cell, and didn't keep that symmetry.", "Another structure of this formula, one from the Materials Project in space group I4_1/amd, lies 16 meV per atom below the crystal.", "A non-collinear magnetic order, of which none was calculated, is likely to be lower."]}, "run_times": {"this_property": ["r²SCAN single point with band energies, 9 runs (12 atoms, 600 k-points, spin-polarised): from 29 s (bands at 320 k-points) to 55 s (bands at 427 k-points) on 16 vCPUs (AMD EPYC), summing to 6.2 min.", "BoltzTraP2, band interpolation and Boltzmann transport, 4 runs (12 atoms): from 5 s (21 bands, 78 irreducible k-points) to 20 s (22 bands, 1,281 irreducible k-points) on 4 vCPUs (AMD EPYC), summing to 38 s.", "Together these used 1.7 vCPU-hours."]}}